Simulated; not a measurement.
{"formula": "Y2AlSe", "space_group": "Cmcm", "property": "orbital make-up of the electronic states", "method": {"name": "r²SCAN, with Löwdin's projections of the states", "program": "our DFT code", "known_error": "In our tests on 61 crystals, our DFT code and VASP agreed within 0.05 eV on a centre and 1 point on a share nine times in ten, but another choice of orbitals often changes a share by 10 to 60% of itself, and typically moves a centre by 0.1 eV, or by 0.3 for an early metal's d and 0.7 for a metal's p."}, "notes": ["Our DFT code projects the states on free atoms' orbitals, made orthogonal by Löwdin's method, and our own script averages over energy, so counts and shares are approximate.", "A shell's centre is the mean energy of the middle 80% of its filled states, over all its element's atoms, and its marks are the means around their 10% and 90% points. Its count includes its share of the bonds, so a formally empty shell has one too.", "Energies are from the Fermi level, and states are counted down to −17 eV. A shell may have gaps between its marks, so its centre is a mean and needn't be a level. Weight in a distant band can pull a mark far out, and the centre too.", "Densities of states are of both spins, and are converged to about 5%, except beside narrow peaks and in dips. Those at the Fermi level are averaged over about 0.1 eV, so beside a steep edge they take in its tail.", "The rest of the states lies in shells that aren't named, such as most elements' outer s, or in no orbital, as between the atoms. Most metals' empty p shells aren't projected on, so their neighbours' counts and shares take in part of that weight.", "The d shell of Y is wide enough to take in part of the neighbours' states, so its weight in the filled states and at the Fermi level can be too high.", "These states are calculated without spin–orbit coupling, which would split Se 4p."], "structure": {"cell": {"a": 4.271, "b": 22.517, "c": 4.099}, "sites": [["Y", "4c", 0, 0.0669, 0.25], ["Y", "4c", 0, 0.3213, 0.25], ["Al", "4c", 0, 0.4619, 0.25], ["Se", "4c", 0, 0.1932, 0.25]], "relaxed_in": "r²SCAN", "starting_structure": "a calculated one from the Alexandria database"}, "values": {"filled_shells": {"Y 4d": {"electrons_per_atom": 2.1, "centre_eV": -2.36, "lower_mark_eV": -7.1, "upper_mark_eV": -0.3}, "Al 3p": {"electrons_per_atom": 2.4, "centre_eV": -1.78, "lower_mark_eV": -4.9, "upper_mark_eV": -0.5}, "Se 4p": {"electrons_per_atom": 4.6, "centre_eV": -4.75, "lower_mark_eV": -5.8, "upper_mark_eV": -3.8}}, "states_at_the_fermi_level_per_eV_per_atom": 0.42, "mean_states_per_eV_per_atom_in_ranges_from_the_fermi_level": {"−1.5 to 0 eV": 0.61, "−0.3 to 0 eV": 0.49, "0 to 0.3 eV": 0.41, "0 to 1.5 eV": 0.54}, "shares_at_the_fermi_level_percent": {"Y 4d": 74, "Al 3p": 18, "Se 4p": 3, "the rest": 5}, "states_at_the_fermi_level_per_eV_per_atom_of_its_element": {"Y 4d": 0.62, "Al 3p": 0.3, "Se 4p": 0.049}}, "ground_state": {"method": "r²SCAN", "program": "our DFT code", "energy_above_hull_meV_per_atom": 0, "magnetic_order": "none"}, "notes_on_the_results": {"notes": ["Within 1.5 eV of the Fermi level the density of states, per eV and atom and averaged over about 0.1 eV, is highest (0.86) at −1.20 eV. It stays above half of that from −1.43 to −0.03 eV. Within 1.5 eV of the Fermi level it is lowest (0.37) at +0.10 eV."]}, "run_times": {"this_property": ["Our DFT code, r²SCAN single point with density of states (8 atoms, 9×9×9 k-mesh, 16×16×16 k-mesh for the density of states): 34 s on 16 vCPUs (AMD EPYC)."]}}